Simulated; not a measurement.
{"formula": "TaPd5Zn", "space_group": "P4/mmm", "property": "relaxed structure and formation energy", "method": {"name": "r²SCAN", "program": "dft", "known_error": "On alloys and other crystals with few anions or none in our tests, it missed measured formation enthalpies by 0.05 eV per atom and volumes by 1.5% on average. Its competing phases and elements may have used any of our builds. Put on one zero, their energies agreed within 0.13 meV per atom in nine of ten, but about one magnetic run in fifty ended in another state."}, "notes": ["A learned potential took the relaxation's first steps, and DFT finished it. No distortion of lower symmetry was looked for, except any that an order of spins or orbitals brings, so the crystal may be unstable against one.", "The values with spin–orbit coupling rest on a further run, with no atom moved. All the others leave it out.", "The hull is built from a list of measured and predicted phases of these elements, in the same method. Most of those were relaxed by a learned potential and then loosely by DFT, which in a few left the potential's cell as it was.", "In our tests the cohesive energies of 22 transition metals missed by 0.4 eV per atom on average, and a compound carries its elements' errors in proportion.", "The states at the Fermi level are averaged over about 0.1 eV.", "A label such as Pd1 counts that element's sites, in the structure's order.", "The formation energy is relative to bcc Ta, fcc Pd (ferromagnetic in r²SCAN, unlike the real metal; the moments lower that metal by about 10 meV per Pd atom) and hcp Zn.", "Our list of phases has no other structure of this formula, so none was compared."], "values": {"formation_energy_eV_per_atom": -0.454, "energy_above_hull_meV_per_atom": 45, "cohesive_energy_eV_per_atom": 4.73, "band_gap_eV": 0.0, "states_at_fermi_level_per_eV_per_atom": 0.19, "unenhanced_sommerfeld_coefficient_mJ_per_K2_per_mol_of_atoms": 0.44, "density_g_per_cm3": 11.84, "volume_Å3_per_atom": 15.6, "magnetic_order": "none", "formation_energy_with_spin_orbit_eV_per_atom": -0.452, "band_gap_with_spin_orbit_eV": 0.0, "states_at_fermi_level_with_spin_orbit_per_eV_per_atom": 0.19, "dimensions_of_bonding": 3, "is_polar": false, "nearest_neighbours_Å": {"Pd–Zn": 2.53, "Pd–Pd": 2.74, "Ta–Pd": 2.74}, "neighbours": {"Ta": "12 Pd (8 at 2.74 and 4 at 2.81 Å) [cuboctahedron]", "Pd1": "8 Pd at 2.74 Å and 4 Ta at 2.81 Å [cuboctahedron]", "Pd2": "2 Zn at 2.53 Å, 2 Ta at 2.74 Å and 7 Pd (2 at 2.74, 4 at 2.81 and 1 at 3.14 Å)", "Zn": "8 Pd at 2.53 Å [cube]"}, "shortest_distances_of_other_pairs_Å": {"Ta–Ta": 3.98, "Zn–Zn": 3.98}, "lowest_mixture_of_other_formulas": [{"formula": "TaPd6Zn", "space_group": "P4/mmm", "share_of_atoms": 0.571, "formation_energy_eV_per_atom": -0.484, "structure_is_by_analogy": true}, {"formula": "TaPd3", "space_group": "I4/mmm", "share_of_atoms": 0.286, "formation_energy_eV_per_atom": -0.481, "structure_is_from": "the Materials Project"}, {"formula": "PdZn", "space_group": "P4/mmm", "share_of_atoms": 0.143, "formation_energy_eV_per_atom": -0.596, "structure_is_from": "the Materials Project"}], "energy_above_that_mixture_meV_per_atom": 45}, "structure": {"cell": {"a": 3.979, "c": 6.897}, "sites": [["Ta", "1a", 0, 0, 0], ["Pd", "1c", 0.5, 0.5, 0], ["Pd", "4i", 0, 0.5, 0.2722], ["Zn", "1d", 0.5, 0.5, 0.5]], "relaxed_in": "r²SCAN", "before_relaxation": {"source": "a calculated one from the Alexandria database", "space_group": "P4/mmm", "cell": {"a": 4.012, "c": 6.999}, "sites": [["Ta", "1a", 0, 0, 0], ["Pd", "1c", 0.5, 0.5, 0], ["Pd", "4i", 0, 0.5, 0.2709], ["Zn", "1d", 0.5, 0.5, 0.5]]}}, "notes_on_the_results": {"notes": ["No lower state came from starting with parallel spins."]}, "run_times": {"relaxation_and_ground_state": ["The learned potential PET-MAD, first guess at the structure, which DFT may not use (7 atoms): 10 s on 4 vCPUs (AMD EPYC).", "r²SCAN single point, 5 runs (7 atoms): from 7 s (294 k-points, light settings) to 13 s (810 k-points) on 4 vCPUs (AMD EPYC), summing to 49 s.", "r²SCAN relaxation (7 atoms, 384 k-points, 7 steps): 18 s on 4 vCPUs (AMD EPYC).", "r²SCAN relaxation (7 atoms, 810 k-points, 4 steps): 10 s on 16 vCPUs (AMD EPYC).", "r²SCAN single point with band energies (7 atoms, 392 k-points, bands at 205 k-points): 14 s on 4 vCPUs (AMD EPYC).", "r²SCAN single point with density of states (7 atoms, 216 k-points, 1,728-point k-mesh for the density of states): 15 s on 4 vCPUs (AMD EPYC).", "r²SCAN+SOC single point with density of states (7 atoms, 216 k-points, 1,728-point k-mesh for the density of states): 17 s on 16 vCPUs (AMD EPYC).", "Together these used 14 vCPU-minutes."]}}